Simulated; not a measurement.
{"formula": "Mg2CuIn", "space_group": "Amm2", "property": "Bader charges", "method": {"name": "r²SCAN, with Bader's analysis of the density", "program": "our DFT code", "known_error": "In our tests on over 100 crystals, our DFT code's and VASP's mean charges of an element differed by 0.01 e in the median, and by about 0.3 e at most, in perchlorates, where our DFT code's match a calculation with all the electrons."}, "notes": ["A Bader charge is not an oxidation state: in a salt it's usually smaller, and in an alloy it also counts how the atoms share the space.", "Our own script averages the atoms' charges, and gives any maximum of the density on a bond between two like atoms of a non-metal or metalloid to those atoms.", "Electrons between the atoms, as in an electride, count as an atom's unless the density has a maximum there."], "values": {"mean_charges_e": {"Mg": 1.48, "Cu": -1.4, "In": -1.57}, "mean_basin_volumes_Å3": {"Mg": 7.4, "Cu": 27.6, "In": 34.8}}, "structure": {"cell": {"a": 4.425, "b": 3.225, "c": 10.819}, "sites": [["Mg", "2a", 0, 0, 0], ["Mg", "2b", 0.5, 0, 0.3372], ["Cu", "2a", 0, 0, 0.7472], ["In", "2b", 0.5, 0, 0.6099]], "relaxed_in": "r²SCAN", "starting_structure": "a calculated one from the Alexandria database"}, "ground_state": {"method": "r²SCAN", "program": "our DFT code", "energy_above_hull_meV_per_atom": 79, "magnetic_order": "none"}, "run_times": {"this_property": ["Our DFT code, r²SCAN single point with Bader charges (4 atoms, 3,000 k-points): 26 s on 4 vCPUs (AMD EPYC)."]}}